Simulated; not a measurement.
{"material": "amorphous SiO₂/largely crystalline HfO₂ with an oxide layer of 50% Sr and 50% Y", "family": "dipole layers between amorphous silica and largely crystalline hafnia", "design": {"dopant": "Sr", "codopant": "Y", "share": 50}, "added_cations_1e14_per_cm2": {"Sr": 3.63, "Y": 3.63}, "method": "Learned potentials made this structure. NEP89 quenched the two films, and PET-MAD relaxed them, and then, with every mass set to 25 u, melted the middle of the stack at 5000 K, held it at 3200 K for 4.5 ps, cooled it to 1400 K in 9 ps and then to 100 K, and relaxed it. r²SCAN at 500 eV (PAW, Γ point, dipole correction) then relaxed it for up to 12 steps, towards 0.12 eV/Å. Atoms tagged 0 stayed where the potentials put them, and those tagged 2 moved as one body. The undoped stacks' and crystalline oxides' values were calculated beforehand in the DFT code, with the same PAW files. A threshold shift is the vacuum step of a blank, which is the same stack with a layer of HfO₂, less this stack's.", "check_against_measurements": "This method missed its check: for six elements, differences between mean shifts were 0.32 V off, where 0.25 was allowed and predicting no change gives 0.44. That supports a large change's direction, and not its size. The other quantities are unchecked. Measured with Sr alone, in other stacks: the most negative of five caps of unknown dose (Kirsch et al., Applied Physics Letters, 2008), whose shifts were 0.25 to 0.6 V in size (Sivasubramani et al., VLSI Symposium 2007). Measured with Y alone, in other stacks: −0.14 V for 0.1 nm of its oxide, and −0.22 V for 0.7 nm (Zheng et al., IEEE Transactions on Electron Devices, 2022).", "limits": "There is no silicon channel, gate metal or fixed charge, and the layer was put at the interface by hand. The potentials have no explicit long-range electrostatics. PET-MAD's energies favour large dipoles more than r²SCAN's do, so it probably exaggerates differences between layers. The slab's free faces can set its gap. The melt's height is fixed by an assumed volume for each oxide, which the added thickness mostly repeats.", "note": "This is one small glass. Its step scatters from glass to glass by 0.6 to 1.2 V, depending on the layer, so only the mean of many is a prediction. A state's shares are as the DFT code divides it among the atoms, and another division would give other shares.", "zero_of_the_shifts": "The blank only adds HfO₂ to HfO₂, which should shift nothing, yet its vacuum step lies 0.26 ± 0.05 V from that of the stack with no layer, for an unknown cause. So the zero of these shifts is unsure by about that much, and those from the blank were mostly more negative than the measured ones.", "threshold_shift_of_all_cells_V": {"mean": -0.611, "standard_error": 0.078, "cells": 128, "mean_from_the_stack_with_no_layer": -0.346}, "r2SCAN": {"vacuum_step_hafnia_less_silica_eV": -1.184, "slab_gap_eV": 3.545, "highest_filled_state_shares": {"O": 0.95, "Si": 0.03, "Hf": 0.0, "Y": 0.01, "Sr": 0.01}, "lowest_empty_state_shares": {"O": 0.4, "Si": 0.0, "Hf": 0.6, "Y": 0.0, "Sr": 0.0}, "threshold_shift_V": 0.167, "largest_force_left_eV_per_angstrom": 1.352, "dopants": {"Sr": {"effective_coordination_number": 4.96, "oxygen_bond_angstrom": 2.548, "share_of_its_oxygens_on_Si": 0.76, "share_of_its_oxygens_on_Hf": 0.29}, "Y": {"effective_coordination_number": 5.5, "oxygen_bond_angstrom": 2.285, "share_of_its_oxygens_on_Si": 0.5, "share_of_its_oxygens_on_Hf": 0.5}}, "Si_O_Si_bridges": 40, "oxygens_on_one_Si": 16, "O_O_bonds": 0}, "structure_from_the_learned_potentials": {"cell_angstrom": [10.5, 10.5, 29.0], "elements": "O Si O O O Si Si Si Si O O Si O O O O Si O O O O O O Si O Si O O O O O Si O O O O Si O O Si O O Si O Si Si O O O Si Si Si Si O Si Si O Si O O O Si Si O O O O O O O O O O Hf O O O Hf Hf Hf O O O Hf O O O O Hf Hf Hf Hf O Hf Hf O O O O O Hf Hf O O O Hf Hf Hf O O O O O O O Hf O O O O O O O Hf O O Hf Hf Hf O O Hf O O O O Hf O O O O O O Hf Y O Y Y O Sr Y O O O O Sr O Sr O Sr O O", "tags": "100111011111110000011000110101110111101010111000010100011101000001110001222211122121211111112122112221212221222211121112211212122111221122112212111111111111111111", "positions_angstrom": [[6.47, 0.272, 10.904], [4.524, 10.298, 5.742], [1.972, 4.996, 6.288], [3.15, 10.338, 9.742], [2.853, 2.749, 10.313], [5.249, 4.361, 12.374], [3.104, 3.962, 6.858], [8.65, 7.214, 14.096], [6.027, 9.201, 10.935], [0.994, 8.749, 9.954], [8.005, 8.673, 14.41], [1.9, 9.869, 10.713], [4.328, 3.314, 13.187], [7.452, 2.634, 9.793], [4.598, 0.019, 7.38], [3.506, 0.895, 5.078], [0.924, 6.164, 6.753], [7.426, 4.479, 6.135], [9.435, 8.549, 8.452], [3.628, 0.407, 13.503], [6.688, 3.653, 12.082], [1.912, 10.171, 6.683], [0.801, 6.593, 8.322], [9.848, 1.529, 6.086], [8.381, 6.628, 12.588], [6.172, 5.952, 14.868], [3.828, 8.836, 5.518], [1.274, 3.298, 13.523], [4.62, 3.964, 6.191], [5.602, 5.66, 13.357], [1.771, 5.01, 10.571], [0.026, 7.664, 9.276], [3.237, 8.404, 8.036], [8.464, 1.638, 11.929], [10.225, 7.249, 14.323], [5.081, 8.987, 12.23], [8.186, 3.159, 12.598], [7.57, 10.186, 7.335], [2.203, 3.181, 15.992], [2.565, 8.672, 6.562], [1.18, 0.703, 11.23], [9.697, 3.078, 6.492], [0.848, 3.0, 15.085], [7.289, 8.181, 10.874], [8.11, 6.791, 11.014], [2.15, 1.126, 5.961], [9.974, 0.565, 7.399], [9.91, 5.659, 6.369], [6.497, 2.114, 6.722], [3.126, 4.324, 10.017], [7.138, 0.727, 6.151], [7.723, 1.22, 10.574], [8.919, 4.444, 6.841], [8.658, 4.427, 8.459], [4.135, 9.626, 8.664], [7.321, 4.218, 9.382], [5.338, 8.966, 9.487], [3.693, 9.342, 13.068], [6.092, 4.233, 8.337], [2.466, 9.047, 12.012], [2.488, 2.455, 6.857], [8.942, 10.105, 8.217], [6.124, 3.7, 6.794], [1.508, 7.546, 6.079], [8.492, 1.073, 5.307], [7.318, 5.548, 10.321], [8.764, 0.372, 9.638], [9.636, 6.88, 10.398], [3.309, 4.565, 8.323], [6.03, 0.002, 5.206], [0.724, 1.404, 5.229], [4.479, 4.758, 10.951], [3.66, 2.744, 22.104], [5.41, 3.86, 22.385], [0.164, 5.271, 21.903], [5.404, 5.231, 23.854], [5.419, 3.569, 20.328], [7.186, 2.658, 19.737], [7.21, 7.33, 19.617], [7.163, 1.278, 23.494], [7.161, 0.021, 21.912], [0.376, 6.057, 17.849], [1.909, 10.481, 23.866], [3.812, 7.986, 16.275], [7.158, 7.995, 22.095], [7.11, 9.095, 18.213], [1.954, 3.022, 20.103], [3.352, 0.536, 18.862], [1.882, 9.608, 18.513], [3.87, 2.338, 19.746], [3.637, 7.12, 20.123], [10.495, 2.325, 19.757], [3.649, 5.271, 21.903], [0.279, 6.932, 19.655], [8.914, 3.859, 22.388], [8.907, 5.234, 23.855], [0.48, 0.544, 18.857], [5.344, 6.209, 19.604], [8.916, 10.482, 23.864], [5.411, 10.482, 23.868], [5.408, 9.112, 22.395], [5.461, 5.071, 17.822], [3.657, 0.02, 21.911], [5.444, 8.7, 20.307], [0.163, 2.744, 22.105], [3.654, 6.522, 23.488], [1.911, 3.862, 22.391], [9.13, 9.932, 18.648], [0.162, 0.022, 21.907], [0.157, 7.996, 22.098], [5.414, 2.424, 23.914], [1.903, 7.675, 23.918], [8.919, 3.511, 20.366], [5.684, 7.403, 15.462], [8.588, 1.272, 19.216], [3.662, 1.275, 23.494], [7.837, 6.074, 14.997], [2.119, 5.95, 19.706], [10.448, 3.405, 18.193], [1.913, 2.424, 23.922], [5.408, 7.672, 23.916], [0.101, 8.536, 18.437], [7.176, 3.638, 18.002], [7.156, 6.525, 23.484], [8.927, 10.131, 16.627], [7.153, 5.27, 21.899], [5.164, 9.909, 18.727], [8.909, 9.112, 22.391], [0.163, 1.273, 23.495], [5.025, 9.6, 16.7], [5.726, 1.212, 19.396], [7.039, 9.448, 16.013], [7.165, 2.745, 22.101], [8.904, 7.674, 23.915], [6.758, 0.828, 15.68], [3.688, 8.365, 18.482], [1.906, 9.112, 22.392], [3.656, 7.995, 22.104], [7.09, 6.367, 17.815], [2.094, 9.112, 16.608], [1.907, 5.232, 23.865], [8.912, 2.425, 23.921], [8.904, 6.237, 19.623], [0.156, 6.526, 23.488], [9.015, 5.124, 17.372], [9.353, 4.018, 11.888], [1.952, 4.51, 17.755], [2.698, 2.064, 12.376], [5.75, 4.701, 15.826], [0.461, 9.522, 14.904], [8.696, 1.952, 15.897], [8.074, 2.936, 14.17], [4.047, 3.491, 18.137], [0.216, 1.472, 15.175], [3.742, 6.083, 17.118], [4.662, 2.311, 15.377], [8.698, 8.782, 20.255], [0.55, 5.566, 12.603], [3.379, 8.372, 14.324], [0.23, 2.845, 10.199], [10.138, 3.96, 15.691], [1.924, 8.531, 20.296]]}, "structure_after_r2SCAN": {"cell_angstrom": [10.5, 10.5, 29.0], "elements": "O Si O O O Si Si Si Si O O Si O O O O Si O O O O O O Si O Si O O O O O Si O O O O Si O O Si O O Si O Si Si O O O Si Si Si Si O Si Si O Si O O O Si Si O O O O O O O O O O Hf O O O Hf Hf Hf O O O Hf O O O O Hf Hf Hf Hf O Hf Hf O O O O O Hf Hf O O O Hf Hf Hf O O O O O O O Hf O O O O O O O Hf O O Hf Hf Hf O O Hf O O O O Hf O O O O O O Hf Y O Y Y O Sr Y O O O O Sr O Sr O Sr O O", "tags": "100111011111110000011000110101110111101010111000010100011101000001110001222211122121211111112122112221212221222211121112211212122111221122112212111111111111111111", "positions_angstrom": [[6.581, 0.222, 11.041], [4.524, 10.298, 5.742], [1.972, 4.996, 6.288], [3.192, 10.328, 9.79], [2.99, 2.627, 10.167], [5.407, 4.256, 12.306], [3.104, 3.962, 6.858], [8.716, 7.228, 13.8], [6.176, 9.136, 10.843], [0.975, 8.772, 9.837], [7.884, 8.607, 13.881], [1.973, 9.673, 10.703], [4.552, 3.123, 13.083], [7.425, 2.614, 9.869], [4.598, 0.019, 7.38], [3.506, 0.895, 5.078], [0.924, 6.164, 6.753], [7.426, 4.479, 6.135], [9.435, 8.549, 8.452], [3.63, -0.094, 13.336], [6.909, 3.627, 12.237], [1.912, 10.171, 6.683], [0.801, 6.593, 8.322], [9.848, 1.529, 6.086], [8.401, 6.488, 12.426], [6.293, 5.873, 14.651], [3.828, 8.836, 5.518], [1.565, 2.876, 12.947], [4.62, 3.964, 6.191], [5.652, 5.644, 13.172], [1.953, 4.923, 10.656], [0.017, 7.649, 9.234], [3.237, 8.404, 8.036], [8.599, 1.69, 11.998], [10.267, 7.359, 14.088], [5.252, 8.693, 12.087], [8.393, 3.198, 12.792], [7.57, 10.186, 7.335], [2.525, 2.665, 15.475], [2.565, 8.672, 6.562], [1.336, 0.405, 11.518], [9.697, 3.078, 6.492], [1.181, 2.81, 14.536], [7.439, 8.147, 10.672], [8.171, 6.717, 10.879], [2.15, 1.126, 5.961], [9.974, 0.565, 7.399], [9.91, 5.659, 6.369], [6.497, 2.114, 6.722], [3.231, 4.228, 9.983], [7.138, 0.727, 6.151], [7.802, 1.23, 10.662], [8.919, 4.444, 6.841], [8.658, 4.427, 8.459], [4.135, 9.626, 8.664], [7.333, 4.165, 9.358], [5.422, 9.046, 9.415], [3.802, 8.878, 12.827], [6.092, 4.233, 8.337], [2.618, 8.564, 11.734], [2.488, 2.455, 6.857], [8.942, 10.105, 8.217], [6.124, 3.7, 6.794], [1.508, 7.546, 6.079], [8.492, 1.073, 5.307], [7.317, 5.48, 10.297], [8.784, 0.372, 9.663], [9.695, 6.796, 10.32], [3.309, 4.565, 8.323], [6.03, 0.002, 5.206], [0.724, 1.404, 5.229], [4.656, 4.562, 10.864], [3.725, 2.544, 21.532], [5.476, 3.66, 21.813], [0.229, 5.071, 21.331], [5.469, 5.031, 23.282], [5.493, 3.448, 19.687], [7.251, 2.376, 19.206], [7.282, 7.155, 19.183], [7.228, 1.078, 22.922], [7.226, -0.179, 21.34], [0.262, 5.743, 17.415], [1.974, 10.281, 23.294], [3.89, 7.766, 15.905], [7.223, 7.795, 21.523], [7.164, 8.879, 17.691], [1.948, 2.835, 19.445], [3.382, 0.354, 18.351], [1.936, 9.392, 18.004], [3.892, 2.16, 19.171], [3.646, 6.873, 19.584], [10.558, 2.17, 19.002], [3.714, 5.071, 21.331], [0.327, 6.671, 19.209], [8.979, 3.659, 21.816], [8.972, 5.034, 23.283], [0.508, 0.304, 18.358], [5.421, 6.062, 19.172], [8.981, 10.282, 23.292], [5.476, 10.282, 23.296], [5.473, 8.912, 21.823], [5.578, 4.8, 17.555], [3.722, -0.18, 21.339], [5.526, 8.534, 19.78], [0.228, 2.544, 21.533], [3.719, 6.322, 22.916], [1.976, 3.662, 21.819], [9.217, 9.66, 18.079], [0.227, -0.178, 21.335], [0.222, 7.796, 21.526], [5.479, 2.224, 23.342], [1.968, 7.475, 23.346], [9.011, 3.208, 19.78], [5.832, 7.317, 15.246], [8.571, 1.128, 18.188], [3.727, 1.075, 22.922], [7.981, 6.064, 14.784], [2.169, 5.699, 19.122], [10.309, 3.016, 17.276], [1.978, 2.224, 23.35], [5.474, 7.472, 23.344], [0.19, 8.267, 17.968], [7.211, 3.365, 17.496], [7.221, 6.325, 22.912], [9.085, 9.784, 16.069], [7.218, 5.07, 21.327], [5.218, 9.73, 18.223], [8.974, 8.912, 21.819], [0.228, 1.073, 22.923], [5.034, 9.5, 16.211], [5.73, 1.013, 18.968], [7.078, 9.273, 15.578], [7.23, 2.545, 21.529], [8.969, 7.474, 23.343], [6.922, 0.695, 15.425], [3.753, 8.197, 18.003], [1.972, 8.912, 21.82], [3.721, 7.795, 21.532], [7.242, 6.066, 17.454], [2.174, 8.949, 16.11], [1.972, 5.032, 23.293], [8.977, 2.225, 23.349], [8.956, 6.123, 19.413], [0.222, 6.326, 22.916], [9.035, 4.928, 16.563], [9.559, 4.056, 12.119], [1.983, 4.387, 16.893], [3.205, 1.726, 12.111], [5.903, 4.594, 15.547], [0.774, 9.643, 14.218], [8.835, 1.625, 15.969], [8.379, 3.097, 14.401], [4.082, 3.248, 17.556], [0.221, 1.503, 14.841], [3.794, 5.87, 16.729], [4.92, 2.11, 15.27], [8.714, 8.695, 19.745], [0.907, 5.516, 12.775], [3.434, 7.784, 13.95], [0.434, 2.671, 10.711], [11.169, 4.374, 15.007], [1.992, 8.286, 19.77]]}, "run_times": ["melt and quench of 2 cells with the learned potential PET-MAD, 64 runs (162 atoms): 1,998 to 7,492 s each on 4 vCPUs (AMD EPYC, Intel Xeon).", "r²SCAN relaxation, 128 runs (162 atoms): 122 to 1,138 s each on 16 vCPUs (AMD EPYC, Intel Xeon).", "HSE06 single point, 4 runs (162 atoms): 464 to 1,174 s each on 16 vCPUs (AMD EPYC, Intel Xeon)."]}